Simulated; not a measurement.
{"material": "amorphous SiO₂/largely crystalline HfO₂ with an oxide layer of 75% Sc and 25% Ta", "family": "dipole layers between amorphous silica and largely crystalline hafnia", "design": {"dopant": "Ta", "codopant": "Sc", "share": 75}, "added_cations_1e14_per_cm2": {"Sc": 5.44, "Ta": 1.81}, "method": "Learned potentials made this structure. NEP89 quenched the two films, and PET-MAD relaxed them, and then, with every mass set to 25 u, melted the middle of the stack at 5000 K, held it at 3200 K for 4.5 ps, cooled it to 1400 K in 9 ps and then to 100 K, and relaxed it. r²SCAN at 500 eV (PAW, Γ point, dipole correction) then relaxed it for up to 12 steps, towards 0.12 eV/Å. Atoms tagged 0 stayed where the potentials put them, and those tagged 2 moved as one body. The undoped stacks' and crystalline oxides' values were calculated beforehand in the DFT code, with the same PAW files. A threshold shift is the vacuum step of a blank, which is the same stack with a layer of HfO₂, less this stack's.", "check_against_measurements": "This method missed its check: for six elements, differences between mean shifts were 0.32 V off, where 0.25 was allowed and predicting no change gives 0.44. That supports a large change's direction, and not its size. The other quantities are unchecked. Measured with Sc alone, in other stacks: −0.05 V for a whole film of its oxide, with fixed charge taken out (Adachi et al., ECS Transactions 11(4), 157, 2007).", "limits": "There is no silicon channel, gate metal or fixed charge, and the layer was put at the interface by hand. The potentials have no explicit long-range electrostatics. PET-MAD's energies favour large dipoles more than r²SCAN's do, so it probably exaggerates differences between layers. The slab's free faces can set its gap. The melt's height is fixed by an assumed volume for each oxide, which the added thickness mostly repeats.", "note": "This is one small glass. Its step scatters from glass to glass by 0.6 to 1.2 V, depending on the layer, so only the mean of many is a prediction. A state's shares are as the DFT code divides it among the atoms, and another division would give other shares.", "zero_of_the_shifts": "The blank only adds HfO₂ to HfO₂, which should shift nothing, yet its vacuum step lies 0.26 ± 0.05 V from that of the stack with no layer, for an unknown cause. So the zero of these shifts is unsure by about that much, and those from the blank were mostly more negative than the measured ones. This layer's mean shift is negative from the blank and positive from the stack with no layer, so the calculation doesn't show which way it moves a threshold.", "threshold_shift_of_all_cells_V": {"mean": -0.131, "standard_error": 0.081, "cells": 126, "mean_from_the_stack_with_no_layer": 0.129}, "r2SCAN": {"vacuum_step_hafnia_less_silica_eV": 1.192, "slab_gap_eV": 2.158, "highest_filled_state_shares": {"O": 0.96, "Si": 0.0, "Hf": 0.04, "Ta": 0.0, "Sc": 0.0}, "lowest_empty_state_shares": {"O": 0.4, "Si": 0.03, "Hf": 0.0, "Ta": 0.53, "Sc": 0.04}, "threshold_shift_V": -3.032, "largest_force_left_eV_per_angstrom": 0.058, "dopants": {"Sc": {"effective_coordination_number": 4.56, "oxygen_bond_angstrom": 2.063, "share_of_its_oxygens_on_Si": 0.43, "share_of_its_oxygens_on_Hf": 0.61}, "Ta": {"effective_coordination_number": 3.57, "oxygen_bond_angstrom": 1.845, "share_of_its_oxygens_on_Si": 0.12, "share_of_its_oxygens_on_Hf": 0.62}}, "Si_O_Si_bridges": 42, "oxygens_on_one_Si": 12, "O_O_bonds": 0}, "structure_from_the_learned_potentials": {"cell_angstrom": [10.5, 10.5, 29.0], "elements": "O Si O Si O O Si Si O Si O Si O O O O Si O O O O Si Si O O O Si O O O O O Si O O O O Si O O O O Si O O Si Si Si O O O Si O O Si O O O O O O Si Si O O O O O Si Si Si Si O Hf O O Hf O O O Hf Hf O O O Hf O Hf O Hf O O Hf O O O O Hf O O O O O Hf Hf O O Hf Hf O O Hf Hf O Hf O O Hf O O O O O O O O Hf O Hf O Hf O O O O O O Hf O O O Hf Hf Hf Ta O O O O O Sc O O Ta O O O O O O Sc Sc Sc Sc Sc O", "tags": "0011100001111100010101111001100101010111011010111111001101100000000000111122222221121211112122221211111121212222222221211112222111221212111121111111111111111111111111", "positions_angstrom": [[10.264, 2.8, 5.382], [2.263, 7.018, 6.926], [5.305, 4.588, 14.123], [7.131, 10.303, 15.043], [2.917, 4.763, 12.925], [3.798, 2.827, 8.171], [10.419, 5.594, 7.422], [8.931, 3.667, 5.891], [3.517, 6.931, 5.923], [3.695, 4.505, 14.349], [4.469, 1.1, 10.022], [4.572, 2.678, 9.632], [6.523, 7.243, 11.813], [5.271, 9.212, 10.643], [2.628, 7.058, 8.507], [5.298, 7.05, 7.747], [6.586, 6.3, 8.339], [0.166, 1.009, 13.184], [7.691, 7.498, 8.404], [1.802, 5.573, 10.793], [1.378, 5.684, 6.743], [1.383, 1.262, 12.108], [4.872, 8.36, 14.558], [8.921, 2.446, 9.745], [0.706, 0.318, 10.847], [4.754, 1.205, 6.23], [3.985, 2.627, 6.567], [7.97, 2.106, 12.006], [7.808, 3.994, 15.135], [5.816, 10.239, 8.2], [1.142, 0.468, 6.012], [4.337, 1.3, 16.369], [9.658, 3.0, 8.452], [4.462, 8.188, 13.011], [2.437, 2.69, 6.018], [5.424, 2.058, 13.238], [10.167, 6.987, 8.198], [7.354, 5.999, 11.166], [7.132, 0.531, 10.263], [7.436, 4.72, 12.048], [7.506, 3.908, 5.104], [1.434, 8.145, 10.56], [5.654, 0.001, 9.791], [3.308, 9.922, 7.322], [1.523, 2.846, 11.609], [5.055, 7.336, 6.16], [0.632, 9.511, 9.898], [9.056, 7.53, 9.261], [6.488, 5.701, 9.809], [6.204, 2.934, 9.809], [9.578, 8.985, 9.813], [2.5, 4.159, 11.493], [1.452, 8.335, 6.418], [1.031, 9.946, 8.419], [2.513, 6.92, 10.1], [3.769, 3.71, 10.591], [5.306, 8.948, 5.936], [3.956, 7.024, 10.775], [8.841, 6.637, 10.628], [5.923, 6.235, 5.294], [10.247, 4.506, 8.604], [1.723, 9.815, 6.997], [6.281, 4.722, 5.866], [6.855, 5.044, 7.355], [4.933, 3.802, 5.938], [8.547, 2.899, 7.273], [9.44, 5.187, 6.2], [0.447, 2.175, 7.867], [0.943, 2.064, 6.297], [4.836, 10.209, 6.895], [5.079, 7.909, 11.559], [7.488, 2.139, 10.467], [4.392, 5.096, 19.944], [2.01, 7.081, 16.186], [0.589, 6.411, 23.832], [0.584, 8.852, 23.894], [9.338, 2.464, 23.471], [2.335, 6.46, 21.874], [4.084, 6.41, 23.831], [2.336, 1.212, 21.89], [2.335, 7.706, 23.463], [2.264, 2.092, 16.464], [5.485, 3.771, 17.042], [9.335, 9.185, 22.081], [5.883, 7.323, 15.231], [5.838, 2.464, 23.471], [5.056, 8.155, 19.885], [3.974, 4.853, 18.071], [2.497, 8.357, 17.753], [0.664, 9.324, 18.158], [5.832, 6.464, 21.873], [5.605, 9.398, 17.659], [0.588, 5.047, 22.355], [2.336, 3.93, 22.074], [7.587, 8.853, 23.896], [0.586, 3.609, 23.89], [7.587, 5.295, 20.273], [9.336, 7.708, 23.464], [0.447, 5.194, 20.237], [7.883, 10.4, 13.651], [0.744, 10.425, 20.131], [3.138, 3.048, 14.845], [7.987, 6.256, 16.379], [9.302, 6.327, 19.715], [4.086, 10.299, 22.372], [7.616, 7.512, 18.937], [9.339, 6.46, 21.877], [0.863, 4.16, 18.581], [7.587, 10.3, 22.374], [5.838, 3.935, 22.076], [7.587, 1.167, 23.849], [2.336, 2.462, 23.472], [0.586, 10.299, 22.372], [9.34, 3.93, 22.072], [7.589, 5.047, 22.353], [0.589, 1.165, 23.848], [4.084, 8.851, 23.892], [9.158, 1.175, 19.491], [4.087, 1.165, 23.847], [0.627, 8.799, 16.094], [2.176, 5.64, 17.841], [2.789, 3.068, 18.38], [0.427, 2.426, 19.546], [5.837, 9.189, 22.084], [7.59, 3.609, 23.886], [5.837, 1.216, 21.89], [5.835, 7.707, 23.463], [0.58, 3.293, 16.641], [6.968, 7.882, 17.086], [7.875, 2.254, 18.307], [4.086, 5.046, 22.355], [2.335, 9.185, 22.081], [7.85, 9.242, 15.99], [9.337, 1.211, 21.891], [10.35, 7.806, 18.997], [7.584, 6.412, 23.827], [5.533, 9.882, 14.668], [2.216, 1.281, 19.809], [9.649, 0.11, 17.993], [2.16, 0.509, 17.921], [4.085, 3.608, 23.888], [9.448, 4.866, 16.094], [5.704, 9.989, 19.663], [5.957, 6.473, 19.789], [0.326, 7.204, 12.536], [7.013, 1.238, 15.769], [5.416, 1.339, 18.761], [3.507, 8.52, 15.408], [7.628, 10.45, 20.201], [2.111, 0.511, 15.298], [0.986, 9.656, 14.386], [3.846, 0.078, 20.247], [5.478, 6.262, 17.693], [6.25, 2.052, 17.33], [10.043, 8.882, 12.719], [1.585, 7.635, 13.813], [3.415, 5.596, 15.526], [0.415, 6.03, 15.75], [9.822, 5.99, 13.285], [9.554, 4.971, 18.101], [4.093, 1.163, 14.166], [6.29, 5.287, 15.768], [9.03, 0.275, 12.259], [3.71, 9.836, 17.02], [6.9, 3.33, 13.388], [2.716, 0.611, 12.671]]}, "structure_after_r2SCAN": {"cell_angstrom": [10.5, 10.5, 29.0], "elements": "O Si O Si O O Si Si O Si O Si O O O O Si O O O O Si Si O O O Si O O O O O Si O O O O Si O O O O Si O O Si Si Si O O O Si O O Si O O O O O O Si Si O O O O O Si Si Si Si O Hf O O Hf O O O Hf Hf O O O Hf O Hf O Hf O O Hf O O O O Hf O O O O O Hf Hf O O Hf Hf O O Hf Hf O Hf O O Hf O O O O O O O O Hf O Hf O Hf O O O O O O Hf O O O Hf Hf Hf Ta O O O O O Sc O O Ta O O O O O O Sc Sc Sc Sc Sc O", "tags": "0011100001111100010101111001100101010111011010111111001101100000000000111122222221121211112122221211111121212222222221211112222111221212111121111111111111111111111111", "positions_angstrom": [[10.264, 2.8, 5.382], [2.263, 7.018, 6.926], [5.006, 4.909, 14.053], [6.759, 10.639, 14.952], [2.673, 4.922, 12.773], [3.798, 2.827, 8.171], [10.419, 5.594, 7.422], [8.931, 3.667, 5.891], [3.517, 6.931, 5.923], [3.391, 4.849, 14.247], [4.462, 1.138, 10.022], [4.537, 2.716, 9.639], [6.388, 7.324, 11.826], [5.233, 9.24, 10.586], [2.628, 7.058, 8.507], [5.298, 7.05, 7.747], [6.586, 6.3, 8.339], [-0.069, 1.189, 13.029], [7.691, 7.498, 8.404], [1.728, 5.524, 10.546], [1.378, 5.684, 6.743], [1.196, 1.352, 12.018], [4.465, 8.741, 14.488], [8.887, 2.489, 9.754], [0.653, 0.367, 10.763], [4.754, 1.205, 6.23], [3.985, 2.627, 6.567], [7.748, 2.292, 12.011], [7.397, 4.317, 15.174], [5.816, 10.239, 8.2], [1.142, 0.468, 6.012], [3.988, 1.636, 16.289], [9.658, 3.0, 8.452], [4.253, 8.391, 12.933], [2.437, 2.69, 6.018], [5.038, 2.38, 13.127], [10.167, 6.987, 8.198], [7.256, 6.094, 11.218], [7.106, 0.613, 10.271], [7.343, 4.84, 12.117], [7.506, 3.908, 5.104], [1.331, 8.163, 10.533], [5.642, 0.044, 9.786], [3.308, 9.922, 7.322], [1.42, 2.899, 11.467], [5.055, 7.336, 6.16], [0.576, 9.531, 9.885], [9.05, 7.549, 9.257], [6.484, 5.741, 9.819], [6.161, 3.007, 9.73], [9.524, 9.027, 9.723], [2.39, 4.215, 11.364], [1.452, 8.335, 6.418], [1.031, 9.946, 8.419], [2.41, 6.943, 10.092], [3.726, 3.745, 10.571], [5.306, 8.948, 5.936], [3.845, 7.075, 10.79], [8.798, 6.729, 10.694], [5.923, 6.235, 5.294], [10.247, 4.506, 8.604], [1.723, 9.815, 6.997], [6.281, 4.722, 5.866], [6.855, 5.044, 7.355], [4.933, 3.802, 5.938], [8.547, 2.899, 7.273], [9.44, 5.187, 6.2], [0.447, 2.175, 7.867], [0.943, 2.064, 6.297], [4.836, 10.209, 6.895], [4.945, 7.993, 11.556], [7.416, 2.252, 10.456], [3.978, 5.505, 19.962], [1.689, 7.409, 16.129], [0.161, 6.853, 23.762], [0.156, 9.294, 23.824], [8.91, 2.906, 23.401], [1.906, 6.902, 21.804], [3.656, 6.852, 23.761], [1.907, 1.654, 21.82], [1.906, 8.148, 23.393], [1.856, 2.514, 16.426], [5.098, 4.126, 16.984], [8.907, 9.627, 22.011], [5.396, 7.721, 15.28], [5.409, 2.906, 23.402], [4.639, 8.594, 19.791], [3.628, 5.151, 18.119], [2.143, 8.73, 17.659], [0.264, 9.702, 18.025], [5.404, 6.906, 21.803], [5.193, 9.803, 17.596], [0.16, 5.489, 22.286], [1.907, 4.372, 22.004], [7.158, 9.295, 23.826], [0.158, 4.051, 23.82], [7.164, 5.72, 20.196], [8.907, 8.15, 23.394], [0.041, 5.628, 20.144], [7.521, 10.575, 13.562], [0.287, 10.845, 20.04], [2.834, 3.445, 14.853], [7.558, 6.661, 16.301], [8.878, 6.732, 19.647], [3.658, 10.741, 22.302], [7.193, 7.936, 18.897], [8.91, 6.902, 21.807], [0.44, 4.589, 18.505], [7.159, 10.742, 22.304], [5.409, 4.377, 22.007], [7.159, 1.609, 23.779], [1.908, 2.904, 23.402], [0.158, 10.741, 22.302], [8.911, 4.372, 22.002], [7.161, 5.489, 22.283], [0.161, 1.607, 23.778], [3.656, 9.293, 23.822], [8.795, 1.535, 19.407], [3.659, 1.607, 23.777], [0.334, 9.194, 15.964], [1.889, 5.97, 17.743], [2.388, 3.424, 18.374], [-0.001, 2.849, 19.442], [5.409, 9.631, 22.014], [7.161, 4.051, 23.816], [5.408, 1.658, 21.82], [5.407, 8.149, 23.393], [0.211, 3.709, 16.549], [6.533, 8.281, 17.064], [7.524, 2.612, 18.156], [3.657, 5.488, 22.285], [1.907, 9.627, 22.011], [7.437, 9.634, 15.979], [8.908, 1.653, 21.821], [9.911, 8.176, 18.803], [7.156, 6.854, 23.757], [5.165, 10.237, 14.56], [1.779, 1.688, 19.747], [9.27, 0.496, 17.878], [1.755, 0.899, 17.842], [3.657, 4.05, 23.818], [9.029, 5.311, 16.011], [5.298, 10.429, 19.626], [5.532, 6.908, 19.754], [-0.167, 7.36, 12.618], [6.631, 1.639, 15.542], [5.084, 1.734, 18.643], [3.029, 9.036, 15.19], [7.23, 10.874, 20.12], [1.718, 0.988, 15.22], [0.934, 9.95, 14.296], [3.434, 0.53, 20.151], [5.071, 6.598, 17.672], [5.911, 2.421, 17.198], [9.696, 9.077, 12.61], [1.215, 7.778, 13.732], [3.049, 6.048, 15.272], [0.046, 6.469, 15.849], [9.285, 6.335, 13.583], [9.128, 5.369, 18.026], [3.759, 1.51, 14.186], [5.886, 5.658, 15.74], [8.745, 0.43, 12.242], [3.308, 10.236, 16.996], [6.579, 3.518, 13.451], [2.457, 0.67, 12.711]]}, "run_times": ["melt and quench of 2 cells with the learned potential PET-MAD, 64 runs (166 atoms): 2,144 to 5,477 s each on 4 vCPUs (AMD EPYC, Intel Xeon).", "r²SCAN relaxation, 127 runs (166 atoms): 121 to 1,001 s each on 16 vCPUs (AMD EPYC, Intel Xeon).", "HSE06 single point, 4 runs (166 atoms): 422 to 528 s each on 16 vCPUs (AMD EPYC)."]}